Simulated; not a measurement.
{"formula": "FeTiO3", "space_group": "P1", "property": "the elastic constants, and the bulk, shear and Young's moduli", "method": {"name": "small strains, starting from the crystal as relaxed in r²SCAN+U (U = 2.5 eV on Fe and 1.4 eV on Ti)", "program": "our DFT code", "run_in": "r²SCAN+U", "as_run": ["Our DFT code strained the relaxed crystal, in r²SCAN+U."], "by_quantity": ["elastic constant C₁₁, elastic constant C₁₂, elastic constant C₁₃, elastic constant C₃₃, elastic constant C₄₄, elastic constant C₆₆: r²SCAN+U; in the listed cell's axes, as a mean over any domains of the calculated P-1 structure"], "in_general": "The cell is strained slightly along each independent direction, its atoms are relaxed, and the elastic constants are read from the stresses, in the ground state's own method and magnetic order. The moduli are Hill's means for a dense polycrystal at 0 K. They say how a perfect crystal gives at first, and nothing of when it yields or breaks. Our DFT code, VASP or ABINIT gives the forces and stresses, and our own scripts fit the constants to them. Outside our DFT code they also relax the atoms, and they correct VASP's stress for its cutoff."}, "notes": ["Our DFT code strained the relaxed crystal, in r²SCAN+U."], "structure": {"cell": {"a": 5.078, "b": 5.108, "c": 5.515, "alpha": 116.76, "beta": 90.01, "gamma": 119.75}, "sites": [["Fe", "1a", 0, 0, 0], ["Fe", "1a", 0.2949, 0.5789, 0.8706], ["Ti", "1a", 0.501, 0.9979, 0.497], ["Ti", "1a", 0.7912, 0.5811, 0.374], ["O", "1a", 0.0818, 0.7764, 0.1919], ["O", "1a", 0.2027, 0.8017, 0.6663], ["O", "1a", 0.426, 0.5145, 0.2059], ["O", "1a", 0.585, 0.4562, 0.6677], ["O", "1a", 0.6946, 0.1242, 0.2058], ["O", "1a", 0.8633, 0.0686, 0.6753]], "relaxed_in": "r²SCAN+U (U = 2.5 eV on Fe and 1.4 eV on Ti)", "starting_structure": "a measured one from the Crystallography Open Database"}, "values": {"bulk_modulus_in_GPa": 185, "shear_modulus_in_GPa": 67, "Young's_modulus_in_GPa": 178}, "notes_on_the_results": {"notes": ["Elastic constants in GPa (atoms relaxed under strains of about 1%, x along a and y in the plane of a and b): C₁₁ = 316, C₁₂ = 168, C₁₃ = 122, C₂₂ = 310, C₂₃ = 118, C₃₃ = 251, C₄₄ = 55.9, C₅₅ = 52.4, C₆₆ = 76.8, C₁₄ = −7.8, C₁₅ = −9.8, C₁₆ = −7.7, C₂₄ = −8.0, C₂₅ = 5.1, C₂₆ = −3.3, C₃₄ = −4.8, C₃₅ = −3.3, C₃₆ = −2.1, C₄₅ = −1.4, C₄₆ = 6.2, C₅₆ = 0.1.", "A polycrystal, by Hill's mean: bulk modulus 185 GPa, shear modulus 66.6 GPa, Young's modulus 178 GPa, Poisson's ratio 0.34."]}, "run_times": {"this_calculation": ["Our DFT code, r²SCAN+U relaxation in a fixed cell for the elastic constants, 13 runs (20 atoms, 108 k-points, spin-polarised): from 75 s (3 steps) to 7.1 min (9 steps) on 16 vCPUs, summing to 59 min."]}}